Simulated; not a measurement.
{"formula": "PbPu2Cl8", "space_group": "C2/m", "property": "magnetic ground state among collinear orders", "method": {"name": "r²SCAN+rVV10", "program": "dft", "known_error": "On compounds of Ce, Yb and the actinides in our tests, it told rightly whether a magnet has a net moment or is an antiferromagnet in 29 of 41, and gave moments to 30 of 43 that have no magnetic order."}, "notes": ["The moments are spins alone, and a site's is that within a sphere whose radius is about 0.4 of its atom's shortest bond.", "The values with spin–orbit coupling rest on a further run, with no atom moved and the spins started along c. All the others leave it out. A small change in an actinide's spin doesn't show that the coupling matters little.", "A partly filled 5f shell has several states in r²SCAN, and a calculation can end in one that is up to 0.1 eV per atom above the lowest, with another gap and another ranking of the magnetic orders.", "The moments on plutonium are the spins alone, without the orbital moment, which opposes the spin and is usually as large or larger. The real moments on plutonium, and their order, may be quite different, or they may vanish. With five 5f electrons plutonium's real moment is about 1 μB at most, and with six it is zero, so a larger spin here doesn't mean a larger real moment.", "The fillings of the 5f orbitals in these states weren't compared, so some of the difference between them may not be a coupling of the spins.", "r²SCAN puts the filled 5f levels of plutonium too high and the empty ones too low, so the real gap may be much wider than r²SCAN's, as it was by 1.5 to 2 eV in our tests of three dioxides.", "With spin–orbit coupling a gap in r²SCAN+rVV10 is usually too narrow, so it needn't be nearer the real one than the gap without."], "caution": "Some of these results are doubtful; see the notes after them.", "structure": {"cell": {"a": 11.414, "b": 8.68, "c": 6.938, "beta": 103.06}, "sites": [["Pb", "2a", 0, 0, 0], ["Pu", "4i", 0.3219, 0, 0.5515], ["Cl", "4i", 0.2009, 0, 0.8372], ["Cl", "4i", 0.4382, 0, 0.2487], ["Cl", "8j", 0.1362, 0.1899, 0.3261]], "relaxed_in": "r²SCAN+rVV10", "starting_structure": "a calculated one from the Alexandria database"}, "values": {"magnetic_order": "antiferromagnetic", "kind_of_order_is_decided_in_this_method": true, "net_moment_μB_per_formula_unit": 0.0, "site_moments_μB": {"Pu": [4.68, -4.68]}, "with_spin_orbit": {"sizes_of_spin_moments_μB": {"Pu": 4.5}}, "without_it_on_the_same_k_points": {"sizes_of_spin_moments_μB": {"Pu": 4.68}}, "list_of_orders": [{"order": "the ground state's order (spins opposed in none of the Pu–Pu pairs at 4.30 Å, all at 4.62 Å and all at 6.74 Å)", "energy_meV_per_magnetic_atom": -15.9}, {"order": "spins opposed in none of the Pu–Pu pairs at 4.30 Å, all at 4.62 Å and none at 6.74 Å", "energy_meV_per_magnetic_atom": -15.6}, {"order": "spins opposed in none of the Pu–Pu pairs at 4.30 Å, half at 4.62 Å and none at 6.74 Å", "energy_meV_per_magnetic_atom": -15.2}, {"order": "spins opposed in none of the Pu–Pu pairs at 4.30 Å, half at 4.62 Å and all at 6.74 Å", "energy_meV_per_magnetic_atom": -14.7}, {"order": "spins opposed in all of the Pu–Pu pairs at 4.30 Å, all at 4.62 Å and all at 6.74 Å", "energy_meV_per_magnetic_atom": -14.4}, {"order": "parallel spins", "energy_meV_per_magnetic_atom": 0}]}, "ground_state": {"method": "r²SCAN+rVV10", "program": "dft", "energy_above_hull_meV_per_atom": 86}, "notes_on_the_results": {"notes": ["By their coarse meshes of k-points, the list's energies can be several meV off.", "Spins are parallel out to 4.28 Å, and opposed in all of the Pu–Pu pairs at 4.64 Å and in all at 6.62 Å.", "This is the lowest state found from 12 collinear starts. The list's distances and energies, per Pu, are from rougher runs with fewer k-points, on the structure relaxed from parallel spins. With the two compared states relaxed and with the full k-points, this state lies 25 meV per Pu below parallel spins. The list leaves out further states, from −14.1 up."]}}